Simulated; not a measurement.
{"formula": "K3Ac3NpO8", "space_group": "R-3m", "property": "band gap", "method": {"name": "HSE06, without phonons or spin–orbit coupling", "program": "dft", "known_error": "We have no test on such magnets, and in our tests on four magnetic dioxides of actinides HSE06 missed the measured gap by 0.3 eV on average."}, "notes": ["Spin–orbit coupling, which is left out, splits a partly filled f shell, and may change this gap markedly.", "The remaining notes are on the crystal's structure and ground state.", "A partly filled 5f shell has several states in r²SCAN, and a calculation can end in one that is up to 0.1 eV per atom above the lowest, with another gap and another ranking of the magnetic orders.", "The ground state's moments on neptunium are the spins alone, without the orbital moments that spin–orbit coupling brings. The real moments on neptunium, and their order, may be quite different, or they may vanish.", "r²SCAN puts the filled 5f levels of neptunium too high and the empty ones too low, so the real gap may be much wider than r²SCAN's, as it was by 1.5 to 2 eV in our tests of three dioxides.", "r²SCAN can choose the wrong magnetic order, or give one to a crystal that really has none."], "caution": "The crystal's structure or ground state is in some doubt; see the notes after the results.", "structure": {"cell": {"a": 7.569, "c": 18.77}, "sites": [["K", "9d", 0.5, 0, 0.5], ["Ac", "9e", 0.5, 0, 0], ["Np", "3a", 0, 0, 0], ["O", "6c", 0, 0, 0.2679], ["O", "18h", 0.1508, 0.8492, 0.06]], "relaxed_in": "r²SCAN", "starting_structure": "a calculated one from the Alexandria database"}, "values": {"band_gap_eV": 2.91, "gap_type": "direct", "valence_top_at": "Γ", "conduction_bottom_at": "Γ", "least_direct_gap_eV": 2.91, "band_gap_with_spin_orbit_eV": null}, "ground_state": {"method": "r²SCAN", "program": "dft", "energy_above_hull_meV_per_atom": 69, "band_gap_eV": 1.3, "band_gap_with_spin_orbit_eV": 1.13, "magnetic_order": "ferromagnetic", "kind_of_order_is_decided_in_this_method": false}, "notes_on_the_results": {"notes": ["Both edges belong to the majority spin.", "HSE06 with spin–orbit coupling isn't set up here for magnets. The change that the coupling makes in r²SCAN would leave a gap of 2.73 eV, but what it does to this partly filled shell there needn't hold in HSE06.", "The remaining notes are on the crystal's structure and ground state.", "The magnetic order is undecided, since the lowest states are too close to rank with confidence. The spins lie 7.6 Å or more apart and hardly couple, so they would be paramagnetic at all but the lowest temperatures.", "The gap depends on the order: in r²SCAN and on the same k-points, another state, with opposed spins and no net moment, has a gap that is 0.11 eV wider."]}, "run_times": {"this_property": ["HSE06 single point with band energies, 2 runs (15 atoms, 3×3×3 k-mesh, bands at 4 k-points, spin-polarised): 6.4 to 8.0 min each on 32 vCPUs (Intel Xeon).", "PBEsol+U single point, 2 runs (15 atoms, 2×2×2 k-mesh, spin-polarised): 21 to 24 s each on 4 vCPUs (Intel Xeon).", "PBEsol+U search for the lowest filling of the orbitals (15 atoms, 2×2×2 k-mesh, spin-polarised, light settings): 2.8 min on 4 vCPUs (Intel Xeon).", "Together these used 7.9 vCPU-hours."]}}